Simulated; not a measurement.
{"formula": "PdSn", "space_group": "Pnma", "property": "Seebeck coefficient against doping and temperature", "of": {"carriers": "electrons"}, "method": {"name": "Boltzmann equation at a constant relaxation time, on HSE06's bands with spin–orbit coupling, as our own script fitted them to its levels and r²SCAN's", "program": "The DFT code and BoltzTraP2 26.3.1", "known_error": "In our tests on five undoped semimetals at 300 K, it had the wrong sign in two, and missed the measured coefficients by 8 to 79 μV/K, while it gave another, Fe₂VAl, a false gap of about 1 eV. In later tests with the DFT code on ScAs and WSi₂, whose bands overlap by over 1 eV, it had the right signs, and missed their small coefficients by up to 7 μV/K. Our only test on a doped crystal whose bands overlap by over 0.1 eV in r²SCAN was Cu₃SbSe₄, which is really a semiconductor, and there it missed measured coefficients by up to 370 μV/K."}, "notes": ["Each mass is that of one parabolic band with as many electrons and the same conductivity or Seebeck coefficient. Those are of the electrons alone, and count the undoped crystal's own among them.", "The values without an axis are for grains of all orientations side by side.", "While one sign of carrier conducts, the coefficient depends on how the relaxation time changes with energy, and not on its length. The second set of values has scattering in proportion to the density of states, which in doped crystals missed measurements by more, nearly always falling short, and sometimes had the wrong sign. Among undoped semimetals it had the measured sign in CoSi, NbP, NbAs, TaAs and ScAs, but on r²SCAN's bands not in Fe₂VAl.", "Doping only moves the Fermi level in the static crystal's bands, which is crude at 10²¹ per cm³. Phonon drag and polarons are left out, and whether the crystal can be so doped or so heated isn't calculated."], "caution": "Some of these results are doubtful; see the notes after them.", "values": {"seebeck_coefficient_microvolt_per_K": null}, "structure": {"cell": {"a": 6.095, "b": 3.945, "c": 6.478}, "sites": [["Pd", "4c", 0.009, 0.25, 0.1924], ["Sn", "4c", 0.1927, 0.25, 0.5916]], "relaxed_in": "r²SCAN", "starting_structure": "a measured one from the Crystallography Open Database"}, "ground_state": {"method": "r²SCAN", "program": "dft", "energy_above_hull_meV_per_atom": 0, "magnetic_order": "none"}, "notes_on_the_results": {"notes": ["The interpolation misses further points by about 25 meV and puts a band edge 73 meV beyond every calculated level, which is more than our check allows. So the figures are only a guide, and aren't counted as this crystal's values.", "The bands are r²SCAN's, corrected by a fit to HSE06's own levels at 54 k-points. Near the edges the fit misses a point that is left out of it by about 19 meV, on average.", "The bands have an overlap of 2.49 eV, against an overlap of 2.09 eV in r²SCAN with spin–orbit coupling. A narrow gap or an overlap can change much with the method, and these results with it.", "Within 0.3 eV of their bottom, the conduction bands have minima at a point near k = (0, 0.44, 0.15) (4 valleys). Here k is in the reciprocal axes of the conventional cell. Valleys with a barrier of under 15 meV between them count as one.", "BoltzTraP2 interpolated the bands from 810 k-points that symmetry leaves distinct, and misses further points in and around the overlap by about 25 meV.", "If the real crystal has a gap, even HSE06 may leave it too narrow or closed, since the structure was relaxed without one, which can move the bonds that set it.", "The undoped crystal's own electrons and holes change the coefficient by 10 μV/K or more up to 10²¹ per cm³ at 300 K, up to 10²¹ at 600 K and up to 10²¹ at 900 K, and the second set's often at heavier doping and lower temperature too. Those values hang on the overlap, and on giving electrons and holes the same relaxation time.", "The undoped values hang on the overlap, and the coefficient above all on the assumption that electrons and holes have the same relaxation time.", "The highest power factor is sought among the dopings of 10¹⁷ to 10²¹ per cm³ that give the coefficient the carriers' own sign, and leave the Fermi level within 0.5 eV of the overlap. At 600 K it is still rising at one of those limits. At 300, 600 and 900 K its coefficient is under 100 μV/K in size, so the carriers' own conduction of heat would leave a poor thermoelectric.", "The remaining notes are on the crystal's structure and ground state.", "Learned potentials relaxed some other structures of this formula and put them higher, and DFT didn't calculate them, so one may still be lower."]}, "run_times": {"this_property": ["r²SCAN+SOC single point with band energies, 14 runs (8 atoms, 350 k-points): from 28 s (bands at 5 k-points) to 50 s (bands at 95 k-points) on 16 vCPUs (AMD EPYC), summing to 9.4 min.", "Gaussian-process model of a hybrid's correction to the bands, 4 runs: 1 s each on 4 vCPUs (Intel Xeon), summing to 4 s.", "HSE06+SOC single point with band energies, 4 runs (8 atoms, 45 k-points, light settings): from 4.6 min (bands at 9 k-points) to 7.6 min (bands at 12 k-points) on 16 vCPUs (AMD EPYC), summing to 25 min.", "BoltzTraP2, band interpolation and Boltzmann transport (8 atoms, 11 bands, 810 irreducible k-points): 28 s on 4 vCPUs (Intel Xeon).", "BoltzTraP2, band interpolation and search for valleys (8 atoms, 11 bands, 810 irreducible k-points): 25 s on 4 vCPUs (Intel Xeon).", "Together these used 9.2 vCPU-hours."]}}